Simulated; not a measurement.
{"formula": "NaNiUSe3", "space_group": "Cmcm", "property": "electric field gradients and quadrupole couplings", "method": {"name": "r²SCAN", "program": "our DFT code", "known_error": "In our tests on 74 crystals, none a known magnet or with a U, 83 quadrupole couplings lay typically 10% from the measured ones, but small ones can be far off, and in four salts with nearly degenerate d orbitals Fe's Mössbauer splittings were mostly 1.6 to 3 times too large."}, "notes": ["The gradients are for atoms at rest. Vzz is the tensor's principal value of largest size. A coupling is the size of eQVzz/h, for the isotope's tabulated quadrupole moment Q (Stone, IAEA, INDC(NDS)-0833, 2021). A site's number counts its element's sites in the structure's order.", "Spin–orbit coupling is left out, which can move the gradients at and beside U. In our tests it moved some heavy elements' by next to nothing, and Bi's in Bi₂Se₃ by over half.", "The gradient at Ni is less sure than the known error says. In our repeats of gradients over 0.3 × 10²¹ V/m² that passed our other checks, our DFT code's and VASP's sizes differed by over a quarter at 17 of 48 sites of Ni and 12 of 44 of Ir, against 4% of all others.", "The gradients are those of the magnetic state, whose order, uneven filling of the orbitals or slight distortion can give a site a gradient or an asymmetry that the structure's symmetry forbids. Where it makes a site's atoms differ, the largest is given. An NQR line leaves out the hyperfine field of that order, which would split it.", "The remaining notes are on the crystal's structure and ground state.", "A partly filled 5f shell has several states in r²SCAN, and a calculation can end in one that is up to 0.1 eV per atom above the lowest, with another gap and another ranking of the magnetic orders.", "The ground state's moments on uranium are the spins alone, without the orbital moments that spin–orbit coupling brings. The real moments on uranium, and their order, may be quite different, or they may vanish.", "r²SCAN puts the filled 5f levels of uranium too high and the empty ones too low, which can close a gap, and then makes its magnetic order unreliable.", "Without a U, r²SCAN can turn an insulating sulfide or selenide with moments into a metal, as r²SCAN did GaV₄S₈ in our tests, though most such metals had no gap in HSE06 either.", "r²SCAN can give a metal moments that are too large, or that the real one lacks, and can choose the wrong order."], "caution": "Some of these results are doubtful; see the notes after them.", "structure": {"cell": {"a": 3.974, "b": 13.5, "c": 10.624}, "sites": [["Na", "4c", 0, 0.2465, 0.25], ["Ni", "4c", 0, 0.5258, 0.25], ["U", "4a", 0, 0, 0], ["Se", "4c", 0, 0.9247, 0.25], ["Se", "8f", 0, 0.3632, 0.5749]], "relaxed_in": "r²SCAN", "starting_structure": "a calculated one from the Open Quantum Materials Database"}, "values": {"sites": {"Na": {"Vzz_1e21_V_per_m2": -0.2, "asymmetry": 0.41, "Vzz_axis": "along a", "isotope": "23Na", "quadrupole_coupling_size_MHz": 0.503, "highest_NQR_line_MHz": 0.258}, "Ni": {"Vzz_1e21_V_per_m2": -4.75, "asymmetry": 0.98, "isotope": "61Ni", "quadrupole_coupling_size_MHz": 18.6, "highest_NQR_line_MHz": 10.7}, "U": {"Vzz_1e21_V_per_m2": null}, "Se1": {"Vzz_1e21_V_per_m2": -11.5, "asymmetry": 0.78}, "Se2": {"Vzz_1e21_V_per_m2": 11.3, "asymmetry": 0.09}}}, "ground_state": {"method": "r²SCAN", "program": "our DFT code", "energy_above_hull_meV_per_atom": 27, "magnetic_order": "ferrimagnetic", "kind_of_order_is_decided_in_this_method": false}, "notes_on_the_results": {"notes": ["In 10²¹ V/m², Vzz comes out as +13.0 (asymmetry 0.16) at U. That isn't given as a value, since the f shell may be partly filled, and this calculation can't be relied on for which of its orbitals are filled.", "At Ni, Se1 and Se2, a coarser mesh of k-points may change the gradient by up to a quarter, or by 0.04 × 10²¹ V/m² where it is small.", "Where the asymmetry is near 1, Vzz's sign and axis say little.", "The remaining notes are on the crystal's structure and ground state.", "The magnetic order is undecided, since the lowest states are too close to rank with confidence."]}, "run_times": {"this_property": ["Our DFT code, r²SCAN single point with electric field gradients, 2 runs (12 atoms, spin-polarised): 31 s (320 k-points) and 98 s (648 k-points) on 16 vCPUs (AMD EPYC)."]}}